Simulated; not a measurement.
{"formula": "TiPt3", "space_group": "Pm-3m", "property": "phonon-limited electrical resistivity", "method": {"name": "Harmonic phonons and their coupling to the electrons by linear response in r²SCAN, without spin–orbit coupling, and then the Boltzmann equation, whose result our own script scales to the converged plasma energy", "program": "dft", "known_error": "In our tests it gave 0.35 to 1.6 times the measured resistivities of 37 compounds, and typically 0.85 times."}, "notes": ["The mesh of phonons stands for a supercell 12 Å wide. The electrons' smearing of 0.4 eV, with which the phonons were calculated, can hide a weak charge-density wave. For the sums over the Fermi surface, the phonons and their coupling were interpolated onto a much denser mesh.", "The wire is a square one along an edge of the cubic cell, whose walls scatter every electron diffusely. Wires in other directions may differ: in our two tests on cubic metals, they gave up to 7% more in NiAl, and about twice as much in ReO₃.", "Spin–orbit coupling is left out, which may matter with Pt.", "In our tests on 20 superconductors, λ in r²SCAN was typically 1.5 times the value inferred from experiment."], "caution": "Some of these results are doubtful; see the notes after them.", "values": {"resistivity_300K_microohm_cm": 14, "resistivity_rise_300K_percent_per_K": 0.36, "resistivity_77K_microohm_cm": 2.4, "resistivity_of_8nm_wire_along_best_of_three_axes_300K_microohm_cm": 50, "current_weighted_mean_free_path_300K_nm": 46, "drude_lifetime_300K_fs": 52, "electronic_thermal_conductivity_by_wiedemann_franz_300K_W_per_m_K": 51, "plasma_energy_eV": 2.6, "root_mean_square_fermi_speed_1e6_m_per_s": 0.38, "states_of_both_spins_at_fermi_level_per_eV_per_atom": 0.26, "electron_phonon_coupling_lambda": 0.1, "transport_electron_phonon_coupling": 0.09, "phonon_energy_below_which_half_of_the_transport_coupling_lies_meV": 14, "phonon_energy_below_which_half_of_the_resistivity_at_77K_lies_meV": 13}, "structure": {"cell": {"a": 3.921}, "sites": [["Ti", "1a", 0, 0, 0], ["Pt", "3c", 0, 0.5, 0.5]], "relaxed_in": "r²SCAN", "starting_structure": "a measured one from the Crystallography Open Database"}, "ground_state": {"method": "r²SCAN", "program": "dft", "energy_above_hull_meV_per_atom": 0, "magnetic_order": "none"}, "notes_on_the_results": {"notes": ["In μΩ cm, the resistivity is 1207 times the transport coupling, λ_tr, over the square of the plasma energy in eV, times 0.96 for how fully 300 K excites the phonons, and times 0.88 for the rest: the current favours the states that scatter least, and the bands change within kT of the Fermi level. The rise with temperature and the value at 77 K are by Ziman's formula, which at 77 K lay 10 to 80% above the full Boltzmann equation in our tests.", "The mean free path isn't scaled to the converged plasma energy, and its convergence with the mesh for the Fermi surface wasn't checked. With an eighth of the points on the mesh for the Fermi surface, the resistivity comes out 2% higher, and the wire's differs by 1%. The full mesh's density of states is within 3% of the converged one. The phonons' own mesh wasn't refined. The phonons were calculated directly at none of the wavevectors that would double the primitive cell, so an instability there could be missed."]}, "run_times": {"this_property": ["r²SCAN single point (4 atoms, 128 k-points): 4 s on 4 vCPUs (Intel Xeon 6975P-C).", "r²SCAN relaxation, 2 runs (4 atoms): 5 s (686 k-points, 4 steps) and 17 s (3,456 k-points, 3 steps) on 4 vCPUs.", "r²SCAN DFPT electron–phonon coupling with its ground state, Boltzmann resistivity and Eliashberg equations (4 atoms, 9×9×9 k-mesh, 3×3×3 q-mesh, 26×26×26 fine k- and q-mesh): 1.9 min on 16 vCPUs (AMD EPYC).", "Together these used 32 vCPU-minutes."]}}